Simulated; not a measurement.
{"material": "amorphous As₂₄Sb₂₁Ge₉Se₄₆", "family": "infrared chalcogenide glasses", "design": {"base": "Se", "second": "As", "second_percent": 24, "third": "Ge", "third_percent": 9, "fourth": "Sb", "fourth_percent": 21}, "nominal_atomic_percent": {"As": 24.0, "Ge": 9.0, "Sb": 21.0, "Se": 46.0}, "method": "One cell of this glass, which learned potentials quenched from the melt and DFT then relaxed. One cell's values scatter about the glass's. The melts were cooled under a load, which was chosen to bring six trial glasses near their measured densities. So fast a quench leaves more disorder than a real glass has, and the composition may really crystallise or unmix. VASP then calculated the cells in r²SCAN+rVV10 at one k-point, without spin. A cell counts as relaxed if no force is over 0.15 eV/Å. A learned potential proposes how the ions follow a strain or a field, and directions in which it slides are pinned. That can leave one cell's modulus a fifth too high. The moduli are Voigt's averages, an upper bound. Neighbours are counted within 0.4 Å of the sum of their covalent radii but not across four-membered rings, and their means are over the atoms. The mean bond length averages each kind of bond's median. The formation energy is from the elements' crystals and molecules, whose runs had their own cutoff and k-meshes, with no correction. The electrons' responses are plain r²SCAN's. The spectrum is of independent electrons on a finer mesh, with the empty bands raised by HSE06's shift. Tauc's line is fitted where α is 100,000 to 400,000 per cm. The index is at 1550 nm, from that spectrum alone. The index leaves out the defects' absorption, below the Tauc gap or under 0.25 eV in r²SCAN. A nearly gapless cell's index can be a fifth from the others'.", "check_against_measurements": {"summary": "Against measurements on chalcogenide films and glasses, this method's mean error, and its root-mean-square error in a change, were: density 3% low and 4% (32 cases, and 1 with no value); Young's modulus 14% low and 20% (32 cases); index 7% high and 11% (18 cases); dielectric constant κ 4% high and 24% (8 cases, and 2 with no value); Tauc gap 22% low and 29% (27 cases). Over amorphous materials of all sorts, they were 1% high and 2% for 50 bond lengths, and 1% high and 13% for 53 coordination numbers. Between like materials the Tauc gap did no better than predicting no change. There were too few cases to judge dielectric constant κ. No formation energy or thermal conductivity was compared.", "properties": {"density": {"bar": "met", "least_change_taken_as_resolved": "10%"}, "Young's modulus": {"bar": "missed, with an error in a change of 20%, against a bar of 13% and 44% for predicting no change", "least_change_taken_as_resolved": "22%"}, "refractive index": {"bar": "missed, with an error in a change of 11%, against a bar of 3.5% and 22% for predicting no change", "least_change_taken_as_resolved": "13%"}, "mean bond length": {"bar": "missed, with an error in a change of 2.7% among films, against a bar of 2% and 22% for predicting no change", "least_change_taken_as_resolved": "4%"}, "mean coordination number": {"bar": "missed, with an error in a change of 13% (15% among films), against a bar of 10% and 69% for predicting no change", "least_change_taken_as_resolved": "17%"}}, "failed": {"Tauc gap, between like materials": "an error in a change of 29%, against a bar of 9% and 24% for predicting no change"}}, "atoms_in_the_cell": {"As": 25, "Ge": 9, "Sb": 21, "Se": 47}, "density_g_per_cm3": 4.855, "youngs_modulus_gpa": 20.081, "mean_coordination": 2.686, "mean_bond_length_angstrom": 2.539, "formation_energy_ev_per_atom": -0.092, "bulk_modulus_gpa": 15.653, "shear_modulus_gpa": 7.807, "failures": [], "structure_from_the_learned_potential": {"cubic_cell_side_angstrom": 14.4, "positions_angstrom": {"As": [[7.199, 13.153, 9.204], [3.852, 7.55, 14.201], [2.87, 8.016, 2.831], [6.008, 12.823, 12.808], [5.316, 7.428, 5.233], [13.662, 0.787, 5.787], [6.632, 3.791, 9.533], [13.207, 1.971, 11.471], [5.893, 10.719, 11.539], [7.666, 14.123, 11.455], [0.929, 8.973, 8.652], [2.632, 9.613, 13.713], [0.084, 11.192, 1.821], [1.138, 7.933, 4.587], [12.588, 9.014, 6.202], [2.698, 6.121, 12.647], [9.247, 12.139, 11.643], [4.147, 10.086, 3.237], [11.401, 0.382, 12.128], [7.84, 10.898, 10.03], [2.937, 3.454, 0.428], [13.247, 1.103, 9.186], [13.314, 6.072, 11.22], [3.682, 13.644, 12.493], [4.274, 4.291, 12.92]], "Ge": [[8.977, 7.747, 5.514], [12.818, 11.046, 4.811], [10.197, 3.201, 0.49], [10.178, 12.742, 4.537], [14.239, 6.41, 3.096], [9.171, 1.764, 8.233], [3.765, 7.767, 7.196], [12.553, 9.802, 11.941], [1.295, 9.082, 1.301]], "Sb": [[7.388, 5.988, 8.085], [4.878, 1.235, 11.192], [10.548, 6.546, 2.032], [14.292, 6.623, 7.533], [5.506, 2.419, 2.652], [10.288, 14.115, 1.1], [9.079, 10.552, 13.895], [6.263, 8.17, 13.325], [8.592, 5.55, 12.012], [2.744, 12.765, 10.12], [10.75, 9.071, 10.069], [11.571, 13.072, 10.112], [6.723, 13.982, 5.206], [1.273, 1.908, 8.225], [4.064, 4.335, 8.863], [3.631, 6.952, 10.163], [12.115, 3.37, 8.259], [13.401, 13.375, 13.454], [12.786, 2.917, 3.212], [4.026, 11.335, 0.859], [3.408, 13.967, 4.132]], "Se": [[0.623, 4.176, 2.87], [13.367, 10.288, 8.121], [0.662, 11.447, 4.162], [6.961, 8.753, 6.336], [12.068, 6.417, 4.146], [5.745, 13.719, 2.8], [9.858, 0.493, 3.583], [4.129, 1.349, 0.746], [9.597, 8.0, 12.155], [4.331, 10.765, 9.708], [11.924, 12.783, 6.204], [13.966, 11.703, 11.449], [0.659, 0.714, 12.428], [10.273, 9.463, 6.586], [8.439, 12.321, 1.268], [3.917, 2.048, 4.702], [6.863, 2.095, 7.813], [10.599, 2.297, 6.418], [14.063, 7.358, 0.917], [4.638, 12.75, 6.106], [10.788, 4.622, 13.115], [8.611, 1.478, 0.155], [8.145, 11.829, 5.302], [12.401, 2.289, 0.698], [8.681, 7.925, 3.178], [9.395, 5.583, 6.373], [2.416, 9.811, 6.967], [0.641, 5.261, 9.667], [5.647, 5.232, 6.31], [9.982, 2.93, 10.056], [11.711, 10.396, 14.134], [9.42, 13.739, 8.366], [14.305, 8.132, 11.976], [9.444, 4.23, 2.474], [14.107, 0.671, 3.456], [14.337, 3.222, 6.325], [2.134, 6.202, 6.007], [6.132, 7.393, 10.76], [2.995, 3.085, 11.207], [1.544, 12.741, 0.837], [4.301, 4.712, 1.953], [11.833, 6.788, 9.405], [5.988, 9.558, 1.781], [11.228, 11.223, 3.04], [7.343, 5.914, 14.226], [1.312, 14.209, 6.648], [4.077, 0.304, 8.919]]}}, "structure_relaxed_by_dft": {"cubic_cell_side_angstrom": 14.435, "positions_angstrom": {"As": [[7.105, 13.135, 9.242], [3.968, 7.634, 14.333], [2.848, 8.03, 2.844], [6.068, 13.024, 12.839], [5.348, 7.396, 5.005], [13.755, 0.771, 5.78], [6.563, 3.896, 9.52], [13.204, 1.926, 11.442], [5.94, 10.846, 11.697], [7.406, 0.001, 11.294], [1.015, 9.043, 8.557], [2.701, 9.669, 13.784], [0.022, 11.177, 1.811], [1.116, 7.98, 4.592], [12.557, 9.093, 6.243], [2.799, 6.228, 12.723], [9.316, 12.154, 11.917], [4.072, 10.135, 3.292], [11.372, 0.381, 12.102], [7.944, 10.976, 10.247], [2.847, 3.425, 0.387], [13.401, 1.02, 9.158], [13.45, 6.134, 11.14], [3.731, 13.779, 12.568], [4.199, 4.222, 12.902]], "Ge": [[9.005, 7.846, 5.571], [12.849, 11.111, 4.823], [10.132, 3.064, 0.525], [10.192, 12.75, 4.508], [14.244, 6.397, 3.131], [9.152, 1.763, 8.266], [3.895, 7.734, 7.093], [12.71, 9.771, 11.958], [1.274, 9.084, 1.278]], "Sb": [[7.104, 6.142, 8.001], [5.005, 1.354, 11.231], [10.556, 6.458, 2.066], [14.375, 6.744, 7.456], [5.465, 2.518, 2.689], [10.179, 13.977, 1.003], [9.349, 10.237, 13.882], [6.39, 8.328, 13.457], [8.523, 5.503, 12.161], [2.821, 12.875, 10.199], [10.762, 9.001, 10.207], [11.433, 12.897, 10.263], [6.815, 14.064, 5.219], [1.376, 1.898, 8.204], [3.928, 4.405, 9.035], [3.721, 7.056, 10.327], [12.223, 3.275, 8.259], [13.351, 13.433, 13.516], [12.755, 2.832, 3.212], [4.024, 11.411, 0.911], [3.451, 14.075, 4.186]], "Se": [[0.537, 4.146, 2.863], [13.458, 10.389, 8.096], [0.669, 11.437, 4.141], [6.905, 8.817, 6.188], [12.076, 6.364, 4.197], [5.802, 13.904, 2.821], [9.83, 0.419, 3.483], [4.077, 1.358, 0.831], [10.067, 7.679, 12.337], [4.377, 10.843, 9.847], [11.898, 12.829, 6.202], [13.927, 11.793, 11.441], [0.59, 0.749, 12.558], [10.242, 9.61, 6.642], [8.47, 12.073, 1.163], [3.924, 2.106, 4.801], [6.847, 2.169, 7.821], [10.64, 2.198, 6.46], [14.083, 7.317, 0.935], [4.721, 12.794, 6.099], [10.721, 4.5, 13.206], [8.503, 1.377, 0.17], [8.132, 11.846, 5.198], [12.351, 2.169, 0.716], [8.744, 7.903, 3.215], [9.345, 5.739, 6.62], [2.52, 9.802, 6.846], [0.753, 5.371, 9.555], [5.65, 5.207, 6.069], [10.034, 2.949, 10.043], [11.98, 10.236, 14.195], [9.316, 13.758, 8.383], [0.071, 8.173, 11.882], [9.435, 4.137, 2.52], [14.138, 0.616, 3.425], [14.423, 3.17, 6.287], [2.161, 6.212, 5.973], [6.251, 7.479, 10.928], [2.718, 3.307, 11.199], [1.431, 12.712, 0.719], [4.163, 4.744, 1.893], [11.998, 6.86, 9.321], [5.976, 9.7, 1.871], [11.282, 11.236, 3.023], [7.451, 6.067, 14.425], [1.393, 14.212, 6.624], [4.127, 0.355, 8.97]]}}, "run_times": ["melt and quench on a learned NEP in LAMMPS, and an anneal on PET-MAD-S 1.6, 6 runs (98 to 102 atoms): 1,032 to 1,135 s each on 4 vCPUs (AMD EPYC).", "r²SCAN+rVV10 relaxation in VASP, 6 runs (98 to 102 atoms): 494 to 1,409 s each on 16 vCPUs (AMD EPYC, Intel Xeon).", "r²SCAN response to a field in VASP, 4 runs (98 to 102 atoms): 1,172 to 2,869 s each on 16 vCPUs (AMD EPYC, Intel Xeon).", "r²SCAN+rVV10 force constants in VASP, 4 runs (98 to 102 atoms): 433 to 786 s each on 16 vCPUs (AMD EPYC).", "r²SCAN+rVV10 elastic constants in VASP, 6 runs (98 to 102 atoms): 1,049 to 1,872 s each on 16 vCPUs (AMD EPYC).", "HSE06 levels in VASP, 4 runs (98 to 102 atoms): 179 to 285 s each on 16 vCPUs (AMD EPYC, Intel Xeon).", "r²SCAN optical spectrum in VASP, 4 runs (98 to 102 atoms): 582 to 796 s each on 16 vCPUs (AMD EPYC)."]}